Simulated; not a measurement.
{"formula": "HfCrGe", "space_group": "I4/mmm", "property": "Bader charges", "method": {"name": "r²SCAN, with Bader's analysis of the density", "program": "our DFT code", "known_error": "In our tests on over 100 crystals, our DFT code's and VASP's mean charges of an element differed by 0.01 e in the median, and by about 0.3 e at most, in perchlorates, where our DFT code's match a calculation with all the electrons."}, "notes": ["A Bader charge is not an oxidation state: in a salt it's usually smaller, and in an alloy it also counts how the atoms share the space.", "Our own script averages the atoms' charges, and gives any maximum of the density on a bond between two like atoms of a non-metal or metalloid to those atoms.", "Electrons between the atoms, as in an electride, count as an atom's unless the density has a maximum there.", "The values leave out spin–orbit coupling.", "The remaining notes are on the crystal's structure and ground state.", "r²SCAN can give a metal moments that are too large, or that the real one lacks, and can choose the wrong order.", "r²SCAN's large moments on Cr made several metals' volumes over 5% too large in our tests."], "values": {"mean_charges_e": {"Hf": 1.38, "Cr": 0.36, "Ge": -1.74}, "mean_basin_volumes_Å3": {"Hf": 15.4, "Cr": 13.1, "Ge": 21.9}}, "structure": {"cell": {"a": 3.763, "c": 14.236}, "sites": [["Hf", "4e", 0, 0, 0.1776], ["Cr", "4c", 0, 0.5, 0], ["Ge", "4e", 0, 0, 0.3718]], "relaxed_in": "r²SCAN", "starting_structure": "a calculated one from the Alexandria database"}, "ground_state": {"method": "r²SCAN", "program": "our DFT code", "energy_above_hull_meV_per_atom": 0, "magnetic_order": "antiferromagnetic"}, "run_times": {"this_property": ["Our DFT code, r²SCAN single point with Bader charges (6 atoms, 1,125 k-points, spin-polarised): 47 s on 16 vCPUs (Intel Xeon)."]}}